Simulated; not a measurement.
{"series": "Loss of nPr from MH(nPr) as a radical, in the gas", "what_changes": "the central atom, M", "about": "These values are gathered from the members' own records, and the series may have further members that aren't given here. A pair of members is compared in the methods that have both. The methods disagree on it if two put it in opposite orders, each by more than any stated margin, and it's otherwise too close to tell if one is within that margin. Signs are counted likewise. A percentage is null where the mean size is within the margin. Agreement between methods doesn't show that they're right.", "quantities": [{"quantity": "the reaction's enthalpy at 298 K, in kJ/mol", "methods_and_checks": ["Single points, in Gaussian bases, on PBE0-D3(BJ) structures, with shared vibrational and spin–orbit terms. CCSD(T) is in a triple-zeta basis, with MP2's correction to quadruple zeta. A member may never have been made. The check that follows covers only the members that are marked as within it. On 36 measured main-group bond enthalpies (nearly all to H, halogens or alkyls, and none of them to Ga or In), ωB97M-V is off by a mean of 10 kJ/mol (3.1%), and passes the marks that were set beforehand."], "members": [{"member": "ZnH(nPr)", "note": "Bonds like this one missed the check: ωB97M-V puts the first bonds of ZnEt2, CdMe2 and HgMe2 15 to 26% over their measured values, and CCSD(T) is high too.", "ωB97M-V": 285.9, "PBE0-D3(BJ)": 271.5, "r²SCAN-D4": 262.5, "ωB97M(2)": 293.0, "CCSD(T)": 304.1}, {"member": "SeH(nPr)", "note": "It's within the check.", "ωB97M-V": 258.0, "PBE0-D3(BJ)": 258.6, "r²SCAN-D4": 243.9, "ωB97M(2)": 269.4, "CCSD(T)": 264.2}, {"member": "TeH(nPr)", "note": "It's within the check. TeH has a degenerate ground state, whose spin–orbit lowering (about 22 kJ/mol to first order) is treated only roughly, and may be missed in part or wholly. Every method shares that error.", "ωB97M-V": 210.0, "PBE0-D3(BJ)": 211.5, "r²SCAN-D4": 194.5, "ωB97M(2)": 221.3, "CCSD(T)": 218.2}], "agreement": {"margin": 4.0, "all methods": {"on_each_member's_sign": {"agree": 3, "disagree": 0}, "on_each_pair's_order": {"agree": 3, "disagree": 0}}, "PBE0-D3(BJ) against ωB97M-V": {"on_each_member's_sign": {"agree": 3, "disagree": 0}, "on_each_pair's_order": {"agree": 3, "disagree": 0}, "mean_difference": -4.1, "mean_absolute_difference_as_percent_of_the_mean_size": 2.2, "mean_absolute_difference_in_changes_between_members_as_percent_of_their_mean_size": 20.9}, "r²SCAN-D4 against ωB97M-V": {"on_each_member's_sign": {"agree": 3, "disagree": 0}, "on_each_pair's_order": {"agree": 3, "disagree": 0}, "mean_difference": -17.7, "mean_absolute_difference_as_percent_of_the_mean_size": 7.0, "mean_absolute_difference_in_changes_between_members_as_percent_of_their_mean_size": 12.3}, "ωB97M(2) against ωB97M-V": {"on_each_member's_sign": {"agree": 3, "disagree": 0}, "on_each_pair's_order": {"agree": 3, "disagree": 0}, "mean_difference": 9.93, "mean_absolute_difference_as_percent_of_the_mean_size": 4.0, "mean_absolute_difference_in_changes_between_members_as_percent_of_their_mean_size": 5.7}, "CCSD(T) against ωB97M-V": {"on_each_member's_sign": {"agree": 3, "disagree": 0}, "on_each_pair's_order": {"agree": 3, "disagree": 0}, "mean_difference": 10.9, "mean_absolute_difference_as_percent_of_the_mean_size": 4.3, "mean_absolute_difference_in_changes_between_members_as_percent_of_their_mean_size": 15.8}}}, {"quantity": "the length of the bond that breaks, in Å", "methods_and_checks": ["Relaxed in PBE0-D3(BJ), in the DFT code. On 33 measured gas-phase bond lengths, PBE0-D3(BJ) is off by a mean of 0.009 Å (0.5%), and passes the marks that were set beforehand."], "members": [{"member": "ZnH(nPr)", "PBE0-D3(BJ)": 1.942}, {"member": "SeH(nPr)", "PBE0-D3(BJ)": 1.955}, {"member": "TeH(nPr)", "PBE0-D3(BJ)": 2.157}]}]}